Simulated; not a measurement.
{"formula": "Rb2Li2PdO4", "space_group": "C2/m", "property": "relaxed structure and formation energy", "method": {"name": "r²SCAN", "program": "dft", "known_error": "On oxides and halides in our tests, it missed measured formation enthalpies by 0.07 eV per atom and volumes by 1% on average. Its competing phases and elements may have used any of our builds. Put on one zero, their energies agreed within 0.13 meV per atom in nine of ten, but about one magnetic run in fifty ended in another state."}, "notes": ["A learned potential took the relaxation's first steps, and DFT finished it. No distortion of lower symmetry was looked for, except any that an order of spins or orbitals brings, so the crystal may be unstable against one.", "The hull is built from a list of measured and predicted phases of these elements, in the same method. Most of those were relaxed by a learned potential and then loosely by DFT, which in a few left the potential's cell as it was.", "In our tests the cohesive energies of 22 transition metals missed by 0.4 eV per atom on average, and a compound carries its elements' errors in proportion.", "A label such as O1 counts that element's sites, in the structure's order.", "The formation energy is relative to bcc Rb, bcc Li, fcc Pd (ferromagnetic in r²SCAN, unlike the real metal; the moments lower that metal by about 10 meV per Pd atom) and O₂ molecules.", "Our list of phases has no other structure of this formula, so none was compared.", "In our tests on compounds of Rh, Ir, Pd, Pt or Au with oxygen or a halogen, the gap in r²SCAN was typically 30 to 50% narrower than HSE06's, which may itself be too wide."], "values": {"formation_energy_eV_per_atom": -1.383, "energy_above_hull_meV_per_atom": 4, "cohesive_energy_eV_per_atom": 3.62, "band_gap_eV": 1.11, "gap_is_direct": false, "least_direct_gap_eV": 1.38, "density_g_per_cm3": 5.08, "volume_Å3_per_atom": 12.9, "magnetic_order": "none", "dimensions_of_bonding": 3, "is_polar": false, "nearest_neighbours_Å": {"Li–O": 1.83, "Pd–O": 2.08, "Rb–O": 2.81}, "neighbours": {"Rb": "7 O (1 at 2.81, 2 at 2.92 and 4 at 2.93 Å) [1 more O at 3.44 Å]", "Li": "4 O (2 at 1.83, 1 at 1.93 and 1 at 2.12 Å) [LiO₄, with angles of 100, 105, 122 and 127°]", "Pd": "6 O at 2.08 Å [PdO₆ octahedron, angles 76 to 104°]", "O1": "3 Li (2 at 1.83 and 1 at 2.12 Å, the nearest two 127° apart), 1 Pd at 2.08 Å and 3 Rb (1 at 2.81 and 2 at 2.92 Å)", "O2": "1 Li at 1.93 Å, 2 Pd at 2.08 Å and 4 Rb at 2.93 Å"}, "shortest_distances_of_other_pairs_Å": {"Li–Li": 2.42, "Li–Pd": 2.69, "Rb–Li": 2.95, "Rb–Rb": 3.19, "Pd–Pd": 3.28, "Rb–Pd": 3.33}, "lowest_mixture_of_other_formulas": [{"formula": "Rb3Pd2O4", "space_group": "Cmcm", "share_of_atoms": 0.333, "formation_energy_eV_per_atom": -1.129, "structure_is_by_analogy": true}, {"formula": "Li2O", "space_group": "Fm-3m", "share_of_atoms": 0.222, "formation_energy_eV_per_atom": -1.982, "structure_is_from": "the Materials Project"}, {"formula": "Rb2O2", "space_group": "Immm", "share_of_atoms": 0.222, "formation_energy_eV_per_atom": -1.125, "structure_is_from": "the Materials Project"}, {"formula": "Li2PdO3", "space_group": "C2/m", "share_of_atoms": 0.222, "formation_energy_eV_per_atom": -1.443, "structure_is_from": "the Materials Project"}], "energy_above_that_mixture_meV_per_atom": 4}, "structure": {"cell": {"a": 12.049, "b": 3.283, "c": 6.175, "beta": 108.02}, "sites": [["Rb", "4i", 0.1386, 0, 0.557], ["Li", "4i", 0.3236, 0, 1.0004], ["Pd", "2a", 0, 0, 0], ["O", "4i", 0.1809, 0, 0.1338], ["O", "4i", 0.4836, 0, 0.1957]], "relaxed_in": "r²SCAN", "before_relaxation": {"source": "a calculated one from the Alexandria database", "space_group": "C2/m", "cell": {"a": 12.258, "b": 3.355, "c": 6.256, "beta": 108.16}, "sites": [["Rb", "4i", 0.1384, 0, 0.5568], ["Li", "4i", 0.3244, 0, 0.9977], ["Pd", "2a", 0, 0, 0], ["O", "4i", 0.1817, 0, 0.1363], ["O", "4i", 0.4838, 0, 0.1958]]}}, "notes_on_the_results": {"notes": ["Through its 4 O, Li shares edges with 2 Li and 2 Pd, and corners with 2 Li (Li–O–Li 127°) and 1 Pd. Through its 6 O, Pd shares edges with 4 Li and 2 Pd, and corners with 2 Li. That count leaves out Rb.", "No moments survive from a start with parallel spins.", "The band gap is indirect, from the zone-boundary point k = (1, 0, 0) to the zone-boundary point k = (0.5, 0.5, −0.5). The least direct gap lies at the zone-boundary point k = (0.5, 0.5, −0.5). Here k is in the reciprocal axes of the conventional cell."]}, "run_times": {"relaxation_and_ground_state": ["The learned potential PET-MAD, first guess at the structure, which DFT may not use (9 atoms): 11 s on 4 vCPUs (Intel Xeon).", "r²SCAN single point, 2 runs (9 atoms): 8 s (384 k-points) and 23 s (80 k-points, spin-polarised) on 4 vCPUs.", "r²SCAN relaxation (9 atoms, 80 k-points, 5 steps): 7 s on 4 vCPUs (AMD EPYC).", "r²SCAN single point with band energies, 3 runs (9 atoms, 80 k-points): from 5 s (bands at 30 k-points) to 18 s (bands at 52 k-points) on 4 vCPUs, summing to 33 s.", "Together these used 5.5 vCPU-minutes."]}}